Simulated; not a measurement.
{"formula": "Sc3CuAl3", "space_group": "Imm2", "property": "Bader charges", "method": {"name": "r²SCAN, with Bader's analysis of the density", "program": "our DFT code", "known_error": "In our tests on over 100 crystals, our DFT code's and VASP's mean charges of an element differed by 0.01 e in the median, and by about 0.3 e at most, in perchlorates, where our DFT code's match a calculation with all the electrons."}, "notes": ["Sites are numbered by element in the order of the structure's list, and are given only where an element's atoms differ by 0.05 e or more.", "A Bader charge is not an oxidation state: in a salt it's usually smaller, and in an alloy it also counts how the atoms share the space.", "Our own script averages the atoms' charges, and gives any maximum of the density on a bond between two like atoms of a non-metal or metalloid to those atoms.", "Electrons between the atoms, as in an electride, count as an atom's unless the density has a maximum there."], "caution": "The crystal's structure or ground state is in some doubt; see the notes after the results.", "structure": {"cell": {"a": 3.286, "b": 4.343, "c": 18.396}, "sites": [["Sc", "2a", 0, 0, 0], ["Sc", "2a", 0, 0, 0.3932], ["Sc", "2b", 0, 0.5, 0.1924], ["Cu", "2b", 0, 0.5, 0.6246], ["Al", "2a", 0, 0, 0.5563], ["Al", "2a", 0, 0, 0.8357], ["Al", "2b", 0, 0.5, 0.7568]], "relaxed_in": "r²SCAN", "starting_structure": "a calculated one from the Alexandria database"}, "values": {"mean_charges_e": {"Sc": 1.36, "Cu": -1.81, "Al": -0.76}, "charges_of_unlike_sites_e": {"Sc1": 1.34, "Sc2": 1.28, "Sc3": 1.47, "Al1": -0.65, "Al2": -1.29, "Al3": -0.35}, "mean_basin_volumes_Å3": {"Sc": 12.9, "Cu": 23.6, "Al": 23.0}}, "ground_state": {"method": "r²SCAN", "program": "our DFT code", "energy_above_hull_meV_per_atom": 60, "magnetic_order": "ferromagnetic", "kind_of_order_is_decided_in_this_method": false}, "notes_on_the_results": {"notes": ["The remaining notes are on the crystal's structure and ground state.", "The magnetic order is undecided, since the lowest states are too close to rank with confidence. DFT often gives a metal weak moments that the real one lacks, so this one's may not be real."]}, "run_times": {"this_property": ["Our DFT code, r²SCAN single point with Bader charges (7 atoms, 720 k-points, spin-polarised): 36 s on 16 vCPUs (AMD EPYC)."]}}